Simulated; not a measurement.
{"formula": "Ag2HfF6", "space_group": "P-62m", "property": "elastic stiffness", "method": {"name": "r²SCAN, from the stresses under strains of about 1% with the atoms relaxed, at 0 K", "program": "dft", "known_error": "In our tests of r²SCAN on semiconductors and insulators without moments, the bulk modulus was typically 6% from the measured one (167 crystals), and the shear modulus 4%, mostly too high (57)."}, "notes": ["The constants are the independent ones, in Voigt's notation, with x along a and y in the plane of a and b.", "The first three moduli are a polycrystal's, as Hill's means of Reuss's and Voigt's bounds, and they give the sound speeds and the Debye temperature. The hydrostatic bulk modulus is a single crystal's, in the limit of zero pressure. The minimum conductivity is Cahill's estimate of what vibrations alone would carry in the same solid fully disordered, at high temperature, and isn't the crystal's.", "An elastically stable crystal can still have unstable vibrations.", "The values leave out spin–orbit coupling.", "The remaining notes are on the crystal's structure and ground state.", "r²SCAN puts Cu's and Ag's filled d levels too high, so such a compound's gap is typically 1 to 2 eV too narrow, and can close.", "With spin–orbit coupling a gap in r²SCAN is usually too narrow, so it needn't be nearer the real one than the gap without."], "caution": "The crystal's structure or ground state is in some doubt; see the notes after the results.", "structure": {"cell": {"a": 6.143, "c": 3.411}, "sites": [["Ag", "2c", "1/3", "2/3", 0], ["Hf", "1b", 0, 0, 0.5], ["F", "3f", 0.2279, 0, 0], ["F", "3g", 0.664, 0, 0.5]], "relaxed_in": "r²SCAN", "starting_structure": "a calculated one, made by putting other elements into a structure from the Materials Project or the Crystallography Open Database and relaxing it with the learned potential PET-OMat"}, "values": {"bulk_modulus_GPa": 89.4, "shear_modulus_GPa": 19.3, "young_modulus_GPa": 54.1, "poisson_ratio": 0.4, "elastically_stable": true, "elastic_constants_GPa": {"C11": 123, "C12": 90.5, "C13": 57.4, "C33": 148, "C44": 14.0}, "density_g_per_cm3": 7.57, "hydrostatic_bulk_modulus_GPa": 89.4, "bulk_modulus_bounds_GPa": [89.4, 89.4], "shear_modulus_bounds_GPa": [17.3, 21.4], "universal_anisotropy_index": 1.2, "bulk_over_shear_modulus": 4.62, "young_moduli_along_x_y_z_GPa": [54.1, 54.1, 118], "linear_compressibilities_along_x_y_z_per_TPa": [3.63, 3.63, 3.92], "longitudinal_sound_speed_km_per_s": 3.9, "transverse_sound_speed_km_per_s": 1.6, "mean_sound_speed_km_per_s": 1.81, "debye_temperature_K": 233, "minimum_lattice_thermal_conductivity_W_per_m_K": 0.74}, "ground_state": {"method": "r²SCAN", "program": "dft", "energy_above_hull_meV_per_atom": 15, "magnetic_order": "none"}, "notes_on_the_results": {"notes": ["The remaining notes are on the crystal's structure and ground state.", "The crystal lies 15 meV per atom above another structure of this formula, one built by analogy with a form of K₂HfF₆, in space group C2/c."]}, "run_times": {"this_property": ["r²SCAN relaxation in a fixed cell for the elastic constants, 3 runs (9 atoms, 225 k-points): from 12 s (1 step) to 19 s (4 steps) on 4 vCPUs (AMD EPYC), summing to 49 s.", "r²SCAN relaxation in a fixed cell for the elastic constants, 2 runs (9 atoms, 225 k-points, 4 steps): 18 to 19 s each on 16 vCPUs (AMD EPYC).", "Together these used 13 vCPU-minutes."]}}